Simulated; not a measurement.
{"formula": "Pd14PtZn", "space_group": "Amm2", "property": "plasma frequency and Fermi velocity", "method": {"name": "r²SCAN", "program": "The DFT code and BoltzTraP2 26.3.1", "known_error": "In our tests on 28 metals, its plasma frequencies missed the measured ones by 13% in the median and were mostly too high, most of all in the magnets Fe and FeSn, at 1.7 and 2.6 times the measured."}, "notes": ["BoltzTraP2 interpolated the bands from 7168 irreducible k-points. The sums over the Fermi surface are at 300 K, without spin–orbit coupling. The plasma frequency is Drude's, unscreened. All electrons are taken to have one mean free path λ, which isn't calculated. Correlations that make electrons heavier are left out.", "These are the figures of the magnetic order that is given, and can change much with that order."], "caution": "The crystal's structure or ground state is in some doubt; see the notes after the results.", "values": {"plasma_frequency_eV": 4.41, "rms_fermi_velocity_1e5_m_per_s": 2.98, "resistivity_times_mean_free_path_1e-16_ohm_m2": 9.53, "lowest_plasma_frequency_eV": 3.6, "highest_plasma_frequency_eV": 4.81, "resistivity_times_mean_free_path_along_best_axis_1e-16_ohm_m2": 8.46, "resistivity_times_mean_free_path_along_worst_axis_1e-16_ohm_m2": 12.5, "spin_polarisation_of_current_percent": 13}, "structure": {"cell": {"a": 9.06, "b": 5.514, "c": 9.535}, "sites": [["Pd", "2a", 0, 0, 0.0002], ["Pd", "2a", 0, 0, 0.5], ["Pd", "4c", 0.2496, 0, 0.1679], ["Pd", "4c", 0.2519, 0, 0.6688], ["Pd", "4d", 0, 0.2494, 0.7505], ["Pd", "4e", 0.5, 0.2494, 0.0862], ["Pd", "8f", 0.2539, 0.2482, 0.9169], ["Pt", "2b", 0.5, 0, 0.3343], ["Zn", "2b", 0.5, 0, 0.8346]], "relaxed_in": "r²SCAN", "starting_structure": "a calculated one from the Alexandria database"}, "ground_state": {"method": "r²SCAN", "program": "dft", "energy_above_hull_meV_per_atom": 18, "magnetic_order": "ferromagnetic"}, "notes_on_the_results": {"notes": ["The plasma frequency is 4.81 eV along c, 4.71 along b and 3.60 along a, with a root mean square of 4.41.", "The resistivity times λ is 8.46 × 10⁻¹⁶ Ω m² along c, 8.60 along b and 12.5 along a, with a harmonic mean of 9.53.", "The mean plasma frequency is 3.31 eV for the majority spin and 2.92 eV for the minority spin, which add in squares. In these sums the two spins have 0.26 and 0.98 states per eV and atom, with root-mean-square velocities of 4.88 and 2.22 × 10⁵ m/s. With one relaxation time, the current's spin polarisation is 13%, in favour of the majority spin.", "The remaining notes are on the crystal's structure and ground state.", "Another structure of this formula, one built by analogy with a form of MgPd₁₄Pt, in space group P4/mmm, lies 15 meV per atom below the crystal.", "DFT often gives a metal weak moments that the real one lacks, so this one's may not be real."]}, "run_times": {"this_property": ["r²SCAN single point with band energies, 56 runs (16 atoms, 1,008 k-points, spin-polarised): from 1.9 min (bands at 265 k-points) to 7.7 min (bands at 264 k-points) on 16 vCPUs, summing to 3.6 h.", "BoltzTraP2, band interpolation and Boltzmann transport, 5 runs (16 atoms, 46 bands): from 16 s (72 irreducible k-points) to 75 s (2,712 irreducible k-points) on 4 vCPUs (AMD EPYC), summing to 2.9 min.", "BoltzTraP2, band interpolation and Boltzmann transport (16 atoms, 46 bands, 7,168 irreducible k-points): 8.2 min on 32 vCPUs (AMD EPYC).", "Together these used 62 vCPU-hours."]}}